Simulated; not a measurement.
{"formula": "In2O3", "space_group": "Ia-3", "property": "the elastic constants, and the bulk, shear and Young's moduli", "method": {"name": "small strains, starting from the crystal as relaxed in rVV10", "program": "VASP 6.6.1", "run_in": "rVV10", "as_run": ["VASP strained the relaxed crystal, in rVV10."], "in_general": "The cell is strained slightly along each independent direction, its atoms are relaxed, and the elastic constants are read from the stresses, in the ground state's own method and magnetic order. The moduli are Hill's means for a dense polycrystal at 0 K. They say how a perfect crystal gives at first, and nothing of when it yields or breaks. Our DFT code, VASP or ABINIT gives the forces and stresses, and our own scripts fit the constants to them. Outside our DFT code they also relax the atoms, and they correct VASP's stress for its cutoff."}, "notes": ["VASP strained the relaxed crystal, in rVV10."], "values": {"bulk_modulus_in_GPa": 144, "shear_modulus_in_GPa": 55, "Young's_modulus_in_GPa": 148}, "structure": {"cell": {"a": 10.323}, "sites": [["In", "8a", 0, 0, 0], ["In", "24d", 0.2826, 0, 0.25], ["O", "48e", 0.0958, 0.1402, 0.6318]], "relaxed_in": "rVV10", "starting_structure": "a measured one from the Crystallography Open Database"}, "notes_on_the_results": {"notes": ["Elastic constants in GPa (atoms relaxed under strains of about 1%): C₁₁ = 218, C₁₂ = 107, C₄₄ = 55.4.", "A polycrystal, by Hill's mean: bulk modulus 144 GPa, shear modulus 55.5 GPa, Young's modulus 148 GPa, Poisson's ratio 0.33."]}, "run_times": {"this_calculation": ["The learned potential PET-OMat, finite-difference Hessian to precondition DFT's relaxation, 3 runs (40 atoms): 8 to 14 s each on 4 vCPUs (Intel Xeon), summing to 34 s.", "VASP, rVV10 relaxation in a fixed cell for the elastic constants, 3 runs (40 atoms, 5×5×5 k-mesh): from 4.3 min (2 steps) to 55 min (4 steps) on 32 vCPUs (AMD EPYC), summing to 1.7 h.", "Together these used 55 vCPU-hours."]}}